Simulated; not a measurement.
{"formula": "Ca2InGaS5", "space_group": "Cmc2_1", "property": "orbital make-up of the electronic states", "method": {"name": "r²SCAN, with Löwdin's projections of the states", "program": "our DFT code", "known_error": "In our tests on 61 crystals, our DFT code and VASP agreed within 0.05 eV on a centre and 1 point on a share nine times in ten, but another choice of orbitals often changes a share by 10 to 60% of itself, and typically moves a centre by 0.1 eV, or by 0.3 for an early metal's d and 0.7 for a metal's p."}, "notes": ["Our DFT code projects the states on free atoms' orbitals, made orthogonal by Löwdin's method, and our own script averages over energy, so counts and shares are approximate.", "A shell's centre is the mean energy of the middle 80% of its filled states, over all its element's atoms, and its marks are the means around their 10% and 90% points. Its count includes its share of the bonds, so a formally empty shell has one too.", "Energies are from the valence-band top, and states are counted down to −17 eV. A shell may have gaps between its marks, so its centre is a mean and needn't be a level. Weight in a distant band can pull a mark far out, and the centre too.", "The shares of the highest filled and the lowest empty state are means over any states that are degenerate with them. Those within 0.3 eV can differ, since a flatter band nearby can outweigh that state.", "The rest of the states lies in shells that aren't named, such as most elements' outer s, or in no orbital, as between the atoms. Most metals' empty p shells aren't projected on, so their neighbours' counts and shares take in part of that weight.", "The empty d shell of Ca is projected on for the shares, and not for the counts.", "The d shell of Ca is wide enough to take in part of the neighbours' states, so its weight in the filled states can be too high.", "These states are calculated without spin–orbit coupling, which would split In 5p.", "The remaining notes are on the crystal's structure and ground state.", "The gap in r²SCAN is typically 20 to 30% too narrow, by our tests."], "values": {"filled_shells": {"In 5s": {"electrons_per_atom": 0.9, "centre_eV": -5.78, "lower_mark_eV": -12.3, "upper_mark_eV": -3.4}, "In 5p": {"electrons_per_atom": 1.6, "centre_eV": null, "lower_mark_eV": null, "upper_mark_eV": -1.4}, "Ga 4s": {"electrons_per_atom": 0.9, "centre_eV": -7.44, "lower_mark_eV": -13.2, "upper_mark_eV": -4.2}, "Ga 4p": {"electrons_per_atom": 1.7, "centre_eV": null, "lower_mark_eV": null, "upper_mark_eV": -1.7}, "S 3p": {"electrons_per_atom": 4.9, "centre_eV": -1.86, "lower_mark_eV": -4.4, "upper_mark_eV": -0.5}}, "shares_within_0.3_eV_of_the_valence_band_top_percent": {"S 3p": 93, "Ca 3d": 3, "Ga 4p": 1, "In 5p": 1, "the rest": 2}, "shares_within_0.3_eV_of_the_conduction_band_bottom_percent": {"In 5s": 28, "S 3p": 24, "Ga 4s": 14, "Ca 3d": 10, "Ga 4p": 8, "In 5p": 2, "the rest": 14}, "shares_of_the_highest_filled_state_percent": {"S 3p": 93, "Ca 3d": 1, "Ga 4p": 1, "In 5p": 1, "the rest": 3}, "shares_of_the_lowest_empty_state_percent": {"Ga 4s": 30, "S 3p": 22, "In 5s": 15, "Ga 4p": 11, "Ca 3d": 6, "In 5p": 1, "the rest": 15}}, "structure": {"cell": {"a": 3.775, "b": 17.378, "c": 11.868}, "sites": [["Ca", "4a", 0, 0.1084, 0], ["Ca", "4a", 0, 0.1234, 0.3584], ["In", "4a", 0, 0.2175, 0.6403], ["Ga", "4a", 0, 0.4418, 0.2315], ["S", "4a", 0, 0.0451, 0.6221], ["S", "4a", 0, 0.2829, 0.9905], ["S", "4a", 0, 0.3153, 0.2895], ["S", "4a", 0, 0.3603, 0.6723], ["S", "4a", 0, 0.5006, 0.3976]], "relaxed_in": "r²SCAN", "starting_structure": "a calculated one from the Alexandria database"}, "ground_state": {"method": "r²SCAN", "program": "our DFT code", "energy_above_hull_meV_per_atom": 37, "magnetic_order": "none"}, "notes_on_the_results": {"notes": ["Part of In 5p lies far down, among the s bands, which pull its lower mark down to −12.3 eV, and can pull its centre too, which comes out at −5.83 eV, so neither is given as a value.", "Part of Ga 4p lies far down, among the s bands, which pull its lower mark down to −12.4 eV, and can pull its centre too, which comes out at −6.15 eV, so neither is given as a value."]}, "run_times": {"this_property": ["Our DFT code, r²SCAN single point with density of states, 2 runs (18 atoms, 147 k-points, 1,125-point k-mesh for the density of states): 88 s to 1.9 min each on 16 vCPUs (AMD EPYC).", "Of these, the runs added for the analysis of the shells (methods run: r²SCAN) used 30 vCPU-minutes.", "Of these, the runs added for the analysis of the band edges (methods run: r²SCAN) used 23 vCPU-minutes.", "A calculation may also rest on runs that weren't added for it."]}}